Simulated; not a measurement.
{"formula": "In2AsP", "space_group": "P-4m2", "property": "Pockels effect", "method": {"name": "r²SCAN perturbation theory for χ⁽²⁾, the Raman tensors and the Born charges, and r²SCAN+rVV10 finite displacements for the vibrations at Γ, in a clamped cell at 0 K and at low optical frequency", "program": "The DFT code, with our own scripts for combining those by Veithen, Gonze and Ghosez's formula", "known_error": "The error of these figures isn't known, since our tests against measurement counted no such run."}, "caution": "Some of these results are doubtful; see the notes after them.", "values": {"largest_r_pm_per_V": null, "largest_n3r_pm_per_V": null, "largest_n3r_over_the_permittivity_along_the_field_pm_per_V": null}, "structure": {"cell": {"a": 4.231, "c": 5.98}, "sites": [["In", "2g", 0, 0.5, 0.2578], ["As", "1a", 0, 0, 0], ["P", "1c", 0.5, 0.5, 0.5]], "relaxed_in": "r²SCAN+rVV10", "starting_structure": "a calculated one from the Materials Project"}, "ground_state": {"method": "r²SCAN+rVV10", "program": "dft", "energy_above_hull_meV_per_atom": 5, "magnetic_order": "none"}, "notes_on_the_results": {"notes": ["This run failed a check, so its figures are only in these notes, as calculated, and aren't given as values. In r²SCAN+rVV10 the least direct gap is only 0.57 eV, under our limit of 0.7 eV, below which a response of third order depends strongly on the gap, and may not be converged.", "The electrons' response keeps r²SCAN's own gap, which is about 0.6 eV on its k-mesh, though a mesh can miss the band edges. The cell is clamped, as above its acoustic resonances, so the part that a piezoelectric strain adds is left out.", "r in pm/V, with its electrons' and its ions' parts in brackets, and x, y and z along a, b and c: r₅₁ = −3.01 (−4.39, +1.38), r₁₃ = −2.95 (−4.37, +1.42), and symmetry gives the rest.", "The largest coefficient for any polarisation of the light and direction of the field is 3.45 pm/V, for light polarised at θ = 54° from z and φ = 0° from x, and a field at θ = 56° from z and φ = 0° from x. The clamped permittivity along that field is 13.9.", "Of that coefficient, taken as positive, the electrons give +5.06 pm/V and the ions −1.61. The ions' largest parts come from the vibrations at 220 cm⁻¹ (−0.61 pm/V, with its kinetic energy 64% on As and 36% on In), 302 cm⁻¹ (−0.49 pm/V, with 83% on P and 17% on In) and 215 cm⁻¹ (−0.32 pm/V, with 77% on As and 23% on In).", "The electrons' refractive index n at low frequency is 3.324 for light polarised across c and 3.317 along it. A field E changes the refractive index n by −n³rE/2.", "The product n³r reaches 127 pm/V, for about the same light and field as r.", "The ratio of n³r to the clamped permittivity along the field reaches 9.08 pm/V, for about the same light and field as r.", "The remaining notes are on the crystal's structure and ground state.", "At its size, the gap in r²SCAN+rVV10 is typically 20 to 40% too narrow, by our tests, and can be under half the real one."]}, "run_times": {"this_property": ["r²SCAN DFPT Raman tensors and χ⁽²⁾ with their ground state (4 atoms, 144 k-points, 1,089-point k-mesh for the density and further k-points of its own for the field's response): 3.6 min on 16 vCPUs (AMD EPYC).", "r²SCAN+rVV10 finite-difference Γ-point phonons with their ground state (4 atoms, 392 k-points): 81 s on 4 vCPUs (AMD EPYC).", "r²SCAN DFPT permittivity and Born charges with their ground state (4 atoms, 392 k-points, further k-points of its own for the field's response): 71 s on 4 vCPUs (AMD EPYC).", "Together these used 67 vCPU-minutes."]}}